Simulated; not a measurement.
{"formula": "Cs6H2ClF3", "space_group": "C2/m", "property": "refractive index and optical absorption", "method": {"name": "r²SCAN+rVV10 by independent particles, moved to HSE06's gap, without excitons, local fields, phonons or spin–orbit coupling", "program": "dft", "known_error": "In our tests on 54 crystals with direct gaps over 1.2 eV, it missed the refractive index measured below the gap by 3% on average, while Abbe numbers were about a quarter too high, and absorption near the edge was often only half the measured."}, "notes": ["The onsets rest on HSE06's gap, which is too narrow in such halides, and leave out excitons, which lower a real edge and so take back part of that error. In our tests on five, that gap lay from 1.5 eV under the measured edge of absorption to 0.3 above it.", "Coordinates of k are in the reciprocal axes of the conventional cell.", "The remaining notes are on the crystal's structure and ground state.", "The gap in r²SCAN+rVV10 is typically 20 to 30% too narrow, by our tests."], "structure": {"cell": {"a": 19.31, "b": 4.375, "c": 8.909, "beta": 104.35}, "sites": [["Cs", "4i", 0.1635, 0, 0.5909], ["Cs", "4i", 0.1772, 0, 0.0783], ["Cs", "4i", 0.4958, 0, 0.2785], ["H", "4i", 0.3317, 0, 0.6648], ["Cl", "2a", 0, 0, 0], ["F", "2c", 0, 0, 0.5], ["F", "4i", 0.3348, 0, 0.1711]], "relaxed_in": "r²SCAN+rVV10", "starting_structure": "a calculated one from the Alexandria database"}, "values": {"refractive_index_at_long_wavelengths": 1.6, "electronic_permittivity": 2.57, "refractive_index_at_589_nm": 1.63, "refractive_index_at_589_nm_by_polarisation": {"at 48° from a": 1.62, "along b": 1.62, "at 33° from c": 1.63}, "birefringence_at_long_wavelengths": 0.009, "birefringence_at_589_nm": 0.01, "abbe_number": 34, "onset_of_direct_absorption_at_1_per_μm_eV": 4.67, "onset_above_band_gap_eV": 0.22, "onset_of_direct_absorption_at_10_per_μm_eV": 4.86, "direct_absorption_at_589_nm_per_μm": 0, "efficiency_of_an_ideal_solar_cell_0.5_μm_thick_by_direct_absorption_percent": 0.0}, "ground_state": {"method": "r²SCAN+rVV10", "program": "dft", "energy_above_hull_meV_per_atom": 29, "magnetic_order": "none"}, "notes_on_the_results": {"notes": ["Every transition is moved up by 0.81 eV, which makes the least direct gap 4.54 eV, as in HSE06. The band gap in HSE06 is 4.46 eV, and without phonons nothing is absorbed between the two.", "The transition across r²SCAN+rVV10's least direct gap, at the zone-boundary point k = (0.5, 0.5, 0), is weak: its Kane energy 2|p|²/m is 0.02 eV, as a mean over polarisations. No transition at that point up to 3.0 eV higher has a mean Kane energy of 1 eV.", "Some polarisation reaches 1 per μm at 4.65 eV, and at 4.75 eV all of them do, a spread of 0.10 eV. The first polarisation lies at 43° from c and the last at 21° from a, 82° apart.", "Up to 12 eV, the mean ε₂, smoothed by 0.1 eV, has 5 peaks, of which the lowest in energy and the most prominent are 1.4 at 5.1 eV, 0.90 at 5.7 eV, 1.5 at 7.9 eV and 1.9 at 10.6 eV."]}, "run_times": {"this_property": ["HSE06 single point with band energies (12 atoms, 15 k-points, bands at 7 k-points): 16 s on 16 vCPUs (Intel Xeon).", "r²SCAN+rVV10 single point with independent-particle optics (12 atoms, 60 k-points, 30-point k-mesh for the optics, 106 bands, k·p interpolation between the k-points): 62 s on 4 vCPUs (Intel Xeon).", "r²SCAN+rVV10 single point with independent-particle optics (12 atoms, 60 k-points, 1 k-point for the optics, 31 empty bands): 52 s on 4 vCPUs (Intel Xeon).", "Together these used 12 vCPU-minutes."]}}